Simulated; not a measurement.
{"formula": "Mg2Zn", "space_group": "Pnma", "property": "orbital make-up of the electronic states", "method": {"name": "r²SCAN, with Löwdin's projections of the states", "program": "our DFT code", "known_error": "In our tests on 61 crystals, our DFT code and VASP agreed within 0.05 eV on a centre and 1 point on a share nine times in ten, but another choice of orbitals often changes a share by 10 to 60% of itself, and typically moves a centre by 0.1 eV, or by 0.3 for an early metal's d and 0.7 for a metal's p."}, "notes": ["Our DFT code projects the states on free atoms' orbitals, made orthogonal by Löwdin's method, and our own script averages over energy, so counts and shares are approximate.", "A shell's centre is the mean energy of the middle 80% of its filled states, over all its element's atoms, and its marks are the means around their 10% and 90% points. Its count includes its share of the bonds, so a formally empty shell has one too.", "In our tests against measurement (in arXiv:1505.05245 and arXiv:2007.11150), r²SCAN put the d states of Zn and Cd 1.6 to 3.2 eV too high.", "Energies are from the Fermi level, and states are counted down to −17 eV. A shell may have gaps between its marks, so its centre is a mean and needn't be a level. Weight in a distant band can pull a mark far out, and the centre too.", "Densities of states are of both spins, and are converged to about 5%, except beside narrow peaks and in dips. Those at the Fermi level are averaged over about 0.1 eV, so beside a steep edge they take in its tail."], "caution": "Some of these results are doubtful; see the notes after them.", "structure": {"cell": {"a": 5.917, "b": 4.526, "c": 8.555}, "sites": [["Mg", "4c", 0.0456, 0.25, 0.209], ["Mg", "4c", 0.1777, 0.25, 0.5575], ["Zn", "4c", 0.2097, 0.25, 0.8805]], "relaxed_in": "r²SCAN", "starting_structure": "a calculated one from the Alexandria database"}, "values": {"filled_shells": {"Zn 3d": {"electrons_per_atom": 10.0, "centre_eV": -7.63, "lower_mark_eV": -7.7, "upper_mark_eV": -7.5}}, "states_at_the_fermi_level_per_eV_per_atom": 0.36, "mean_states_per_eV_per_atom_in_ranges_from_the_fermi_level": {"−1.5 to 0 eV": 0.32, "−0.3 to 0 eV": 0.31, "0 to 0.3 eV": 0.37, "0 to 1.5 eV": 0.34}, "shares_at_the_fermi_level_percent": {"the rest": 100}, "states_at_the_fermi_level_per_eV_per_atom_of_its_element": {"Zn 3d": 0.005}}, "ground_state": {"method": "r²SCAN", "program": "our DFT code", "energy_above_hull_meV_per_atom": 25, "magnetic_order": "none"}, "notes_on_the_results": {"notes": ["Within 1.5 eV of the Fermi level the density of states, per eV and atom and averaged over about 0.1 eV, is highest (0.38) at +0.10 eV. Within 1.5 eV of the Fermi level it is lowest (0.26) at −0.50 eV.", "The rest of the states lies in shells that aren't named, such as most elements' outer s, or in no orbital, as between the atoms. At the Fermi level it is so large that the named shells are a poor description. Most metals' empty p shells aren't projected on, so their neighbours' counts and shares take in part of that weight.", "The remaining notes are on the crystal's structure and ground state.", "Another structure of this formula, one from Alexandria in space group Ibam, lies 19 meV per atom below the crystal."]}, "run_times": {"this_property": ["Our DFT code, r²SCAN single point with density of states (12 atoms, 192 k-points, 1,320-point k-mesh for the density of states): 44 s on 16 vCPUs (Intel Xeon)."]}}